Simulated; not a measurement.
{"material": "amorphous B₅₃Mg₂₇Zr₂₀ oxide", "family": "silicate glasses and oxynitrides", "design": {"base": "B", "second": "Zr", "second_percent": 20, "third": "Mg", "third_percent": 27, "fourth": null, "fourth_percent": 0, "nitrogen": 0}, "nominal_atomic_percent": {"B": 21.5, "Mg": 10.95, "O": 59.43, "Zr": 8.11}, "method": "One cell of this glass, which learned potentials quenched from the melt and DFT then relaxed. One cell's values scatter about the glass's. Springs kept the hot anions from pairing. So fast a quench leaves more disorder than a real glass has, and the composition may really crystallise or unmix. VASP then calculated the cells in r²SCAN+rVV10 at one k-point, without spin. A cell counts as relaxed if no force is over 0.15 eV/Å. A learned potential proposes how the ions follow a strain or a field, and directions in which it slides are pinned. That can leave one cell's modulus a fifth too high. The moduli are Voigt's averages, an upper bound. Neighbours are counted within 1.32 times the cation's usual distance to its three nearest anions, and their means are over the cations. The mean bond length averages each kind of bond's median. The formation energy is from the elements' crystals and molecules, whose runs had their own cutoff and k-meshes, with no correction. The electrons' responses are plain r²SCAN's. The spectrum is of independent electrons on a finer mesh, with the empty bands raised by HSE06's shift. Tauc's line is fitted where α is 30,000 to 200,000 per cm, and no gap is given where it ends well below the cells' lowest transitions. The index is at 633 nm, from ε∞ in a finite field, with that spectrum's dispersion.", "check_against_measurements": {"summary": "Against measurements on dense films and bulk glasses of oxides and oxynitrides, this method's mean error, and its root-mean-square error in a change, were: density 1% low and 5% (45 cases); Young's modulus 18% low and 21% (29 cases); index 1% high and 3% (34 cases); dielectric constant κ 3% low and 37% (76 cases); Tauc gap 13% low and 23% (31 cases, and 1 with no value). Over amorphous materials of all sorts, they were 1% high and 2% for 50 bond lengths, and 1% high and 13% for 53 coordination numbers. No formation energy or thermal conductivity was compared.", "properties": {"density": {"bar": "met", "least_change_taken_as_resolved": "12%"}, "Young's modulus": {"bar": "missed, with an error in a change of 21% (23% among films), against a bar of 11% and 64% for predicting no change", "least_change_taken_as_resolved": "26%"}, "refractive index": {"bar": "missed, with an error in a change of 4.1% among films, against a bar of 3.5% and 19% for predicting no change", "least_change_taken_as_resolved": "7%"}, "dielectric constant κ": {"bar": "missed, with an error in a change of 37% (45% among films), against a bar of 15% and 90% for predicting no change", "least_change_taken_as_resolved": "57%"}, "Tauc gap": {"bar": "missed, with an error in a change of 23%, against a bar of 9% and 39% for predicting no change", "least_change_taken_as_resolved": "26%"}, "mean bond length": {"bar": "missed, with an error in a change of 2.7% among films, against a bar of 2% and 22% for predicting no change", "least_change_taken_as_resolved": "4%"}, "mean coordination number": {"bar": "missed, with an error in a change of 13% (15% among films), against a bar of 10% and 69% for predicting no change", "least_change_taken_as_resolved": "17%"}}}, "atoms_in_the_cell": {"B": 22, "Mg": 11, "O": 60, "Zr": 8}, "density_g_per_cm3": 3.172, "mean_coordination": 4.195, "mean_bond_length_angstrom": 1.786, "formation_energy_ev_per_atom": -2.901, "static_dielectric_constant": 8.378, "refractive_index": 1.714, "tauc_gap_ev": 5.663, "electronic_dielectric_constant": 2.879, "hse06_gap_between_levels_at_gamma_ev": 5.371, "failures": ["It gave no elastic constants. They came out unstable, which this method's noise can cause."], "structure_from_the_learned_potential": {"cubic_cell_side_angstrom": 10.518, "positions_angstrom": {"B": [[10.442, 5.314, 0.796], [9.467, 0.38, 2.381], [3.88, 2.004, 1.298], [3.321, 2.918, 9.622], [4.181, 4.767, 3.254], [10.289, 8.018, 8.099], [5.687, 9.872, 10.497], [7.302, 0.981, 9.583], [2.195, 5.199, 9.002], [3.735, 6.368, 5.278], [1.106, 4.915, 2.944], [7.098, 5.879, 7.026], [6.809, 8.6, 1.823], [4.99, 8.238, 6.44], [1.608, 7.437, 9.902], [3.461, 4.078, 6.211], [0.365, 1.268, 8.828], [4.453, 2.069, 7.55], [4.718, 6.134, 1.136], [4.12, 0.303, 3.34], [2.229, 0.348, 5.162], [1.602, 6.895, 4.272]], "Mg": [[3.334, 8.939, 1.153], [2.445, 2.518, 3.964], [5.025, 9.944, 8.087], [7.991, 8.391, 6.921], [2.11, 8.218, 6.945], [0.879, 2.5, 1.135], [9.029, 2.976, 9.978], [5.204, 1.995, 5.043], [6.693, 1.114, 1.968], [4.723, 7.856, 3.403], [7.041, 10.008, 4.474]], "O": [[2.292, 6.251, 9.892], [1.607, 8.222, 0.485], [1.206, 5.576, 4.139], [5.668, 5.844, 0.206], [9.045, 4.391, 4.389], [0.743, 5.723, 1.868], [7.475, 2.905, 2.476], [6.118, 9.02, 6.483], [1.117, 0.993, 4.69], [5.191, 2.276, 1.089], [6.897, 4.555, 6.845], [8.586, 9.881, 5.707], [1.333, 5.145, 7.98], [1.256, 2.049, 8.039], [7.748, 4.497, 10.426], [0.076, 1.618, 10.075], [3.894, 5.96, 3.867], [6.835, 6.547, 8.188], [4.824, 7.376, 5.366], [5.047, 1.02, 7.003], [7.67, 6.64, 6.009], [4.061, 2.048, 8.876], [1.038, 7.872, 8.715], [4.426, 9.648, 10.151], [6.655, 5.414, 2.8], [8.267, 0.388, 3.089], [9.702, 2.173, 5.937], [3.369, 1.294, 2.34], [3.451, 0.812, 4.684], [9.755, 6.425, 0.34], [10.096, 1.606, 2.404], [1.994, 9.971, 6.139], [5.503, 0.636, 3.577], [7.707, 1.49, 0.222], [7.547, 1.636, 8.419], [7.201, 2.118, 5.159], [6.661, 8.394, 3.162], [1.366, 3.616, 2.785], [1.315, 7.893, 3.424], [10.266, 0.251, 8.153], [4.381, 3.158, 6.706], [3.782, 9.53, 2.974], [6.527, 10.318, 9.46], [3.089, 4.172, 9.22], [7.465, 7.837, 0.917], [4.031, 8.385, 7.391], [9.378, 3.728, 8.043], [2.441, 7.107, 5.363], [4.314, 4.902, 1.827], [10.47, 8.383, 6.791], [6.189, 9.77, 1.267], [9.215, 7.215, 3.223], [9.976, 9.789, 1.819], [2.267, 3.567, 5.757], [4.268, 3.558, 3.834], [4.319, 7.326, 1.533], [10.402, 4.061, 0.409], [9.061, 7.807, 8.619], [3.876, 5.352, 6.231], [2.908, 2.48, 0.38]], "Zr": [[8.796, 2.48, 3.871], [0.568, 3.524, 6.993], [10.364, 10.503, 6.188], [6.345, 4.081, 1.323], [7.743, 6.478, 9.987], [10.49, 7.889, 1.915], [7.903, 2.849, 6.929], [7.984, 6.036, 4.07]]}}, "structure_relaxed_by_dft": {"cubic_cell_side_angstrom": 10.474, "positions_angstrom": {"B": [[10.461, 5.276, 0.68], [9.413, 0.363, 2.311], [3.865, 2.002, 1.291], [3.26, 2.9, 9.542], [4.163, 4.797, 3.254], [10.201, 7.958, 8.043], [5.713, 9.831, 0.028], [7.468, 0.87, 9.647], [2.073, 5.163, 8.905], [3.69, 6.374, 5.309], [1.121, 4.905, 2.862], [6.984, 5.677, 6.988], [6.855, 8.55, 1.875], [4.922, 8.291, 6.494], [1.587, 7.413, 9.847], [3.277, 4.073, 6.158], [0.39, 1.246, 8.722], [4.586, 2.22, 7.537], [4.73, 6.152, 1.161], [4.092, 0.323, 3.349], [2.189, 0.387, 5.108], [1.593, 6.916, 4.201]], "Mg": [[3.31, 8.933, 1.186], [2.381, 2.536, 3.943], [5.103, 10.071, 8.084], [7.954, 8.312, 6.838], [2.051, 8.226, 6.923], [0.879, 2.465, 1.07], [9.009, 2.935, 9.845], [5.187, 2.149, 4.893], [6.68, 1.129, 2.015], [4.755, 7.846, 3.453], [7.005, 10.025, 4.468]], "O": [[2.258, 6.214, 9.791], [1.61, 8.18, 0.488], [1.253, 5.583, 4.038], [5.704, 5.856, 0.255], [9.21, 4.282, 4.628], [0.776, 5.698, 1.771], [7.525, 2.939, 2.538], [6.078, 9.05, 6.536], [1.078, 1.039, 4.618], [5.179, 2.299, 1.12], [6.728, 4.38, 6.659], [8.519, 9.806, 5.684], [1.165, 5.131, 7.918], [1.068, 2.155, 7.87], [7.767, 4.456, 10.449], [0.11, 1.576, 9.984], [3.929, 5.981, 3.897], [6.743, 6.252, 8.197], [4.771, 7.383, 5.459], [5.595, 1.39, 7.168], [7.587, 6.527, 6.034], [4.063, 2.06, 8.804], [0.983, 7.858, 8.681], [4.438, 9.69, 10.154], [6.636, 5.367, 2.909], [8.253, 0.39, 3.094], [9.524, 1.993, 5.969], [3.336, 1.287, 2.326], [3.439, 0.877, 4.705], [9.757, 6.383, 0.238], [10.071, 1.573, 2.325], [1.949, 9.925, 6.038], [5.47, 0.67, 3.561], [7.713, 1.453, 0.343], [7.972, 1.441, 8.525], [7.165, 2.044, 5.031], [6.68, 8.37, 3.218], [1.319, 3.588, 2.723], [1.267, 7.906, 3.357], [10.434, 0.089, 8.123], [4.167, 3.059, 6.559], [3.756, 9.496, 3.031], [6.596, 10.231, 9.473], [2.948, 4.109, 9.086], [7.544, 7.789, 0.981], [3.955, 8.546, 7.417], [9.093, 3.767, 7.885], [2.399, 7.126, 5.326], [4.309, 4.922, 1.837], [10.383, 8.278, 6.72], [6.208, 9.708, 1.315], [9.214, 7.024, 3.225], [9.859, 9.712, 1.735], [2.091, 3.627, 5.663], [4.205, 3.571, 3.813], [4.34, 7.344, 1.566], [10.436, 4.032, 0.263], [8.953, 7.747, 8.554], [3.754, 5.33, 6.256], [2.898, 2.458, 0.352]], "Zr": [[8.875, 2.41, 3.888], [0.302, 3.629, 6.82], [10.305, 10.449, 6.153], [6.366, 4.072, 1.373], [7.723, 6.433, 9.936], [10.374, 7.822, 1.855], [7.664, 2.591, 6.91], [8.034, 5.864, 4.161]]}}, "run_times": ["melt and quench on the learned potential PET-MAD-S 1.6 (with VASP's single points, to correct its pressure), 6 runs (96 to 104 atoms): 5,389 to 5,740 s each on 4 vCPUs (AMD EPYC).", "r²SCAN+rVV10 relaxation in VASP, 6 runs (96 to 104 atoms): 192 to 719 s each on 16 vCPUs (AMD EPYC, Intel Xeon).", "r²SCAN response to a field in VASP, 4 runs (96 to 101 atoms): 526 to 4,315 s each on 16 vCPUs (AMD EPYC, Intel Xeon).", "r²SCAN+rVV10 force constants in VASP, 4 runs (96 to 101 atoms): 432 to 526 s each on 16 vCPUs (AMD EPYC, Intel Xeon).", "r²SCAN+rVV10 elastic constants in VASP, 4 runs (96 to 101 atoms): 574 to 4,139 s each on 16 vCPUs (AMD EPYC, Intel Xeon).", "HSE06 levels in VASP, 4 runs (96 to 101 atoms): 116 to 150 s each on 16 vCPUs (AMD EPYC, Intel Xeon).", "r²SCAN optical spectrum in VASP, 4 runs (96 to 101 atoms): 389 to 494 s each on 16 vCPUs (AMD EPYC, Intel Xeon).", "r²SCAN+rVV10 elastic constants in VASP, with no result, 2 runs: 940 to 1,005 s each on 16 vCPUs (AMD EPYC)."]}